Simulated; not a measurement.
{"formula": "Li7B18Cl", "space_group": "Amm2", "property": "electric field gradients and quadrupole couplings", "method": {"name": "r²SCAN", "program": "dft", "known_error": "In our tests on 74 crystals, 83 quadrupole couplings of various elements lay typically 10% from the measured ones, and within 25% four times in five, though small ones can be far off."}, "notes": ["The gradients are for atoms at rest. Vzz is the tensor's principal value of largest size. A coupling is the size of eQVzz/h, for the isotope's tabulated quadrupole moment Q (Stone, IAEA, INDC(NDS)-0833, 2021). A site's number counts its element's sites in the structure's order.", "The remaining notes are on the crystal's structure and ground state.", "The gap in r²SCAN is typically 20 to 30% too narrow, by our tests."], "values": {"sites": {"Li1": {"Vzz_1e21_V_per_m2": 0.23, "asymmetry": 0.11, "isotope": "7Li", "quadrupole_coupling_size_MHz": 0.225, "highest_NQR_line_MHz": 0.113}, "Li2": {"Vzz_1e21_V_per_m2": 0.106, "asymmetry": 0.47, "isotope": "7Li", "quadrupole_coupling_size_MHz": 0.102, "highest_NQR_line_MHz": 0.053}, "Li3": {"Vzz_1e21_V_per_m2": -0.11, "asymmetry": 0.03, "isotope": "7Li", "quadrupole_coupling_size_MHz": 0.106, "highest_NQR_line_MHz": 0.053}, "Li4": {"Vzz_1e21_V_per_m2": -0.122, "asymmetry": 0.79, "isotope": "7Li", "quadrupole_coupling_size_MHz": 0.118, "highest_NQR_line_MHz": 0.065}, "Li5": {"Vzz_1e21_V_per_m2": 0.19, "asymmetry": 0.5, "isotope": "7Li", "quadrupole_coupling_size_MHz": 0.183, "highest_NQR_line_MHz": 0.095}, "B1": {"Vzz_1e21_V_per_m2": -1.18, "asymmetry": 0.34, "isotope": "11B", "quadrupole_coupling_size_MHz": 1.16, "highest_NQR_line_MHz": 0.591}, "B2": {"Vzz_1e21_V_per_m2": -1.07, "asymmetry": 0.2, "isotope": "11B", "quadrupole_coupling_size_MHz": 1.05, "highest_NQR_line_MHz": 0.53}, "B3": {"Vzz_1e21_V_per_m2": -1.28, "asymmetry": 0.32, "isotope": "11B", "quadrupole_coupling_size_MHz": 1.25, "highest_NQR_line_MHz": 0.638}, "B4": {"Vzz_1e21_V_per_m2": -0.95, "asymmetry": 0.12, "isotope": "11B", "quadrupole_coupling_size_MHz": 0.936, "highest_NQR_line_MHz": 0.469}, "B5": {"Vzz_1e21_V_per_m2": -1.09, "asymmetry": 0.07, "isotope": "11B", "quadrupole_coupling_size_MHz": 1.07, "highest_NQR_line_MHz": 0.534}, "B6": {"Vzz_1e21_V_per_m2": -1.15, "asymmetry": 0.05, "isotope": "11B", "quadrupole_coupling_size_MHz": 1.13, "highest_NQR_line_MHz": 0.564}, "B7": {"Vzz_1e21_V_per_m2": -1.05, "asymmetry": 0.02, "isotope": "11B", "quadrupole_coupling_size_MHz": 1.03, "highest_NQR_line_MHz": 0.515}, "B8": {"Vzz_1e21_V_per_m2": -0.92, "asymmetry": 0.51, "isotope": "11B", "quadrupole_coupling_size_MHz": 0.901, "highest_NQR_line_MHz": 0.47}, "Cl": {"Vzz_1e21_V_per_m2": 2.71, "asymmetry": 0.18, "Vzz_axis": "along b", "isotope": "35Cl", "quadrupole_coupling_size_MHz": 5.35, "highest_NQR_line_MHz": 2.69}}}, "structure": {"cell": {"a": 4.165, "b": 8.235, "c": 14.318}, "sites": [["Li", "2a", 0, 0, 0], ["Li", "2a", 0, 0, 0.4084], ["Li", "2b", 0.5, 0, 0.6351], ["Li", "4d", 0, 0.2251, 0.815], ["Li", "4d", 0, 0.2335, 0.1239], ["B", "4c", 0.2037, 0, 0.2165], ["B", "4e", 0.5, 0.1035, 0.4899], ["B", "4e", 0.5, 0.1036, 0.9417], ["B", "4e", 0.5, 0.108, 0.1552], ["B", "4e", 0.5, 0.1076, 0.2782], ["B", "4e", 0.5, 0.2093, 0.3823], ["B", "4e", 0.5, 0.2126, 0.051], ["B", "8f", 0.2057, 0.25, 0.4662], ["Cl", "2a", 0, 0, 0.7096]], "relaxed_in": "r²SCAN", "starting_structure": "a guess, made by putting other elements into another crystal's structure, and relaxing or resizing it with learned potentials"}, "ground_state": {"method": "r²SCAN", "program": "dft", "energy_above_hull_meV_per_atom": 0, "magnetic_order": "none"}, "notes_on_the_results": {"notes": ["By Löwdin's projections, Cl's p orbital along the axis of Vzz holds 1.89 electrons, and the two across it 1.92 each on average. These counts move charge from anions to cations, so they compare only between sites with like neighbours, and to about 0.03 electron. In our tests an imbalance of under 0.2 electron followed the gradient poorly."]}, "run_times": {"this_property": ["r²SCAN single point with electric field gradients (26 atoms, 168 k-points): 6 s on 16 vCPUs (Intel Xeon).", "r²SCAN single point (26 atoms, 168 k-points): 8 s on 16 vCPUs (Intel Xeon).", "Together these used 3.7 vCPU-minutes."]}}